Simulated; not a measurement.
{"material": "amorphous B₃₄Y₃₀Si₁₉Al₁₇ oxynitride with 5% N", "nominal_atomic_percent": {"Al": 6.65, "B": 13.3, "N": 3.04, "O": 57.83, "Si": 7.43, "Y": 11.74}, "how_its_cells_were_made": "The learned potential PET-MAD-S 1.6 cooled 6 melts of about 100 atoms (starting temperature 3500 to 4300 K) at 97 to 120 K/ps, with its pressure corrected to DFT's, to 45% of their starting temperature, and then to 300 K in a few ps. VASP, in r²SCAN+rVV10 without spin, then relaxed each glass's atoms and volume at 0 K. Springs kept the hot anions from pairing. So fast a quench leaves more disorder than a real glass has, and the composition may really crystallise or unmix.", "caution": "Some of these results are doubtful; see the notes after them.", "cell": "Number 4 of 6. One cell's values scatter about the glass's.", "atoms_in_the_cell": {"Al": 6, "B": 13, "N": 3, "O": 58, "Si": 8, "Y": 12}, "structure": {"method": "A learned potential's quench, last relaxed in r²SCAN+rVV10 by our DFT code.", "cubic_cell_side_angstrom": 10.604, "positions_angstrom": {"Al": [[9.14, 4.97, 1.21], [0.22, 5.45, 6.22], [3.27, 9.34, 4.54], [7.87, 7.19, 5.8], [4.65, 2.38, 9.63], [6.81, 4.33, 8.16]], "B": [[6.29, 1.4, 1.44], [10.45, 7.05, 4.09], [3.92, 10.58, 8.51], [2.25, 7.51, 0.17], [8.83, 2.95, 7.58], [4.66, 2.6, 7.12], [6.05, 5.69, 4.38], [2.22, 1.62, 8.16], [10.06, 7.14, 7.71], [7.23, 3.35, 0.2], [8.32, 0.73, 8.73], [4.65, 1.29, 2.55], [2.13, 5.09, 7.99]], "N": [[5.52, 6.8, 3.58], [6.45, 8.5, 2.04], [2.78, 6.6, 0.94]], "O": [[2.77, 9.12, 2.89], [0.67, 0.5, 0.89], [5.84, 2.06, 2.76], [2.94, 4.72, 3.56], [4.26, 9.76, 7.49], [5.43, 1.49, 6.62], [6.08, 5.85, 8.46], [7.42, 0.63, 1.34], [6.19, 2.38, 0.28], [5.0, 9.64, 4.42], [9.57, 6.1, 10.52], [6.97, 8.01, 7.23], [4.78, 0.55, 9.43], [1.68, 1.6, 6.8], [10.45, 3.99, 5.28], [7.32, 10.42, 8.65], [3.14, 6.01, 8.1], [3.45, 2.37, 8.13], [2.56, 0.25, 8.7], [3.02, 7.87, 5.38], [0.25, 7.64, 2.92], [3.95, 3.58, 0.11], [7.46, 7.68, 9.87], [8.89, 2.47, 3.85], [5.46, 3.24, 8.24], [1.73, 4.61, 6.78], [4.98, 0.55, 1.44], [9.92, 3.6, 8.09], [7.22, 8.62, 4.76], [7.87, 3.7, 6.89], [7.56, 0.73, 5.02], [0.83, 2.42, 3.47], [7.99, 6.33, 1.99], [10.29, 3.49, 0.17], [9.21, 0.79, 9.76], [9.59, 0.05, 3.15], [1.18, 2.03, 9.1], [5.59, 5.7, 1.08], [3.5, 1.66, 3.1], [8.5, 1.62, 7.68], [9.18, 7.29, 4.52], [9.18, 6.41, 6.92], [7.55, 3.96, 9.67], [0.76, 6.35, 4.79], [7.96, 3.55, 1.31], [1.53, 4.63, 9.15], [9.72, 8.05, 8.69], [4.39, 3.42, 5.99], [9.46, 8.79, 0.51], [10.15, 0.7, 5.59], [0.82, 9.65, 7.24], [10.04, 4.6, 2.68], [2.01, 10.52, 4.98], [0.72, 6.82, 7.44], [5.94, 4.45, 3.82], [5.09, 8.03, 9.35], [1.86, 8.35, 9.86], [6.8, 5.83, 5.5]], "Si": [[10.23, 3.48, 3.78], [0.98, 0.25, 6.19], [9.05, 0.9, 4.43], [0.41, 3.44, 9.34], [6.4, 7.41, 8.63], [5.95, 8.49, 3.72], [9.09, 7.57, 10.14], [6.41, 6.74, 2.02]], "Y": [[4.43, 4.05, 2.24], [4.17, 5.65, 9.99], [2.38, 3.31, 5.1], [6.33, 10.14, 6.51], [9.44, 1.62, 1.19], [8.83, 8.57, 2.62], [2.62, 8.1, 7.46], [0.48, 10.14, 9.61], [6.55, 2.79, 5.12], [6.21, 9.69, 0.01], [2.41, 6.86, 3.25], [1.6, 0.36, 2.74]]}}, "density": {"method": "The volume that VASP's r²SCAN+rVV10 gave after the learned potential's quench.", "known_error": "It was 4% from the measured density (root mean square) in 45 oxide glasses and dense films.", "g_per_cm3": 3.57}, "thermal_conductivity": {"method": "Calculated by the harmonic theory of Allen and Feldman, in r²SCAN+rVV10 without spin, by our plane-wave PAW DFT code. That relaxed the cell's atoms again at its volume, to 0.003 eV/Å, and found its force constants by perturbation theory, at 500 eV and Γ. They were interpolated to 4×4×4 wavevectors, with the long-ranged forces of the Born charges. A mode's diffusivity sums its couplings to the others by the heat flux, and we gave that sum's delta function a Gaussian's standard deviation of 1.4 meV, which is four spacings of the lower half of the modes. The modes have Bose–Einstein statistics, and the structure is frozen at every temperature. Anharmonicity, the long free paths of sound waves, any electrons' heat and a film's interfaces are left out.", "known_error": "It usually reads low, and it failed its check on films. For about 55 bulk oxide glasses at room temperature, it gave a median 0.8 of the measured value, and 0.65 to 1.1 for eight in ten. About a quarter of those were measured as diffusivities, which we multiplied by our own heat capacities. For 19 oxide and nitride films the median was 0.8 too, but that range was 0.5 to 1.6, and it predicted the changes between one laboratory's films no better than assuming none. In–Zn and In–Ga–Zn oxides read 0.45 to 0.75, and no oxide of Hf or Zr could be checked. Other temperatures are nearly unchecked, and the cold values can be much lower still, as Si₃N₄'s was at 100 K.", "at_300_k_w_per_m_k": 0.75, "along_x_y_and_z_at_300_k_w_per_m_k": [0.725, 0.737, 0.787], "by_temperature_w_per_m_k": {"100 K": 0.402, "150 K": 0.543, "200 K": 0.637, "250 K": 0.702, "300 K": 0.75, "400 K": 0.811, "500 K": 0.848, "600 K": 0.872}}, "dielectric_response": {"method": "Perturbation theory in r²SCAN+rVV10 by our DFT code, on a shifted 2×2×2 mesh, with the ions' part from the harmonic modes at Γ. One soft mode can dominate that part in a cell.", "known_error": "These weren't themselves checked against measurements. In 356 oxide cells both constants were a median 2% above those of a method in VASP, whose static constant erred by about 25% against measured oxides. That one was 1.6 to 1.8 times too high for five of nine films with much La or Zr, and only 0.4 to 0.6 of the four highest measured constants, those of Nb₂O₅, SrTa₂O₆, LaLuO₃ and a bismuth borate.", "electronic_dielectric_constant": 3.02, "static_dielectric_constant": 9.45, "mean_born_charges_e": {"Al": 2.9, "B": 2.16, "N": -2.1, "O": -1.88, "Si": 3.12, "Y": 3.74}}, "notes_on_the_results": {"caution": ["In this cell, as last relaxed in r²SCAN+rVV10 by our DFT code, boron has only two neighbours within 2 Å at 1 of 13 sites. The learned potential's fast quench often leaves such atoms, which a real glass needn't have. In r²SCAN+rVV10, cells with them typically have a harmonic mode at 1,800 to 2,100 cm⁻¹, which cells without them lack."]}, "run_times": ["r²SCAN+rVV10 relaxation, perturbation theory with a field and Allen–Feldman sums in our DFT code (100 atoms): 454 s on 16 vCPUs (AMD EPYC)."]}